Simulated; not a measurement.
{"material": "amorphous SiO₂/largely crystalline HfO₂ with an oxide layer of 75% Al and 25% Ge", "family": "dipole layers between amorphous silica and largely crystalline hafnia", "design": {"dopant": "Ge", "codopant": "Al", "share": 75}, "added_cations_1e14_per_cm2": {"Al": 5.44, "Ge": 1.81}, "method": "Learned potentials made this structure. NEP89 quenched the two films, and PET-MAD relaxed them, and then, with every mass set to 25 u, melted the middle of the stack at 5000 K, held it at 3200 K for 4.5 ps, cooled it to 1400 K in 9 ps and then to 100 K, and relaxed it. r²SCAN at 500 eV (PAW, Γ point, dipole correction) then relaxed it for up to 12 steps, towards 0.12 eV/Å. Atoms tagged 0 stayed where the potentials put them, and those tagged 2 moved as one body. The undoped stacks' and crystalline oxides' values were calculated beforehand in the DFT code, with the same PAW files. A threshold shift is the vacuum step of a blank, which is the same stack with a layer of HfO₂, less this stack's.", "check_against_measurements": "This method missed its check: for six elements, differences between mean shifts were 0.32 V off, where 0.25 was allowed and predicting no change gives 0.44. That supports a large change's direction, and not its size. The other quantities are unchecked. Measured with Al alone, in other stacks: +40 mV for each 10¹⁴/cm² (Suarez-Segovia et al., IEEE Electron Device Letters), and +0.12 V for 0.56 nm of its oxide (Zheng et al., IEEE Transactions on Electron Devices, 2022). No measured shift was compared for Ge.", "limits": "There is no silicon channel, gate metal or fixed charge, and the layer was put at the interface by hand. The potentials have no explicit long-range electrostatics. PET-MAD's energies favour large dipoles more than r²SCAN's do, so it probably exaggerates differences between layers. The slab's free faces can set its gap. The melt's height is fixed by an assumed volume for each oxide, which the added thickness mostly repeats.", "note": "This is one small glass. Its step scatters from glass to glass by 0.6 to 1.2 V, depending on the layer, so only the mean of many is a prediction. A state's shares are as the DFT code divides it among the atoms, and another division would give other shares.", "zero_of_the_shifts": "The blank only adds HfO₂ to HfO₂, which should shift nothing, yet its vacuum step lies 0.26 ± 0.05 V from that of the stack with no layer, for an unknown cause. So the zero of these shifts is unsure by about that much, and those from the blank were mostly more negative than the measured ones.", "threshold_shift_of_all_cells_V": {"mean": 0.224, "standard_error": 0.083, "cells": 125, "mean_from_the_stack_with_no_layer": 0.476}, "r2SCAN": {"vacuum_step_hafnia_less_silica_eV": -1.5, "slab_gap_eV": 4.077, "highest_filled_state_shares": {"O": 0.96, "Si": 0.0, "Hf": 0.04, "Al": 0.0, "Ge": 0.0}, "lowest_empty_state_shares": {"O": 0.57, "Si": 0.02, "Hf": 0.28, "Al": 0.05, "Ge": 0.07}, "threshold_shift_V": 0.134, "largest_force_left_eV_per_angstrom": 0.11, "dopants": {"Al": {"effective_coordination_number": 4.36, "oxygen_bond_angstrom": 1.805, "share_of_its_oxygens_on_Si": 0.28, "share_of_its_oxygens_on_Hf": 0.68}, "Ge": {"effective_coordination_number": 3.89, "oxygen_bond_angstrom": 1.753, "share_of_its_oxygens_on_Si": 0.25, "share_of_its_oxygens_on_Hf": 0.5}}, "Si_O_Si_bridges": 42, "oxygens_on_one_Si": 12, "O_O_bonds": 0}, "structure_from_the_learned_potentials": {"cell_angstrom": [10.5, 10.5, 29.0], "elements": "O O O O O Si Si O Si Si Si Si O O O O O O Si O O O Si O Si Si O Si Si O O O O O O Si O O O O Si O O O O Si Si Si O O O Si Si Si O O O O O O O Si O O O Si O O Si Si O O Hf O O O Hf Hf O O O O Hf O O Hf O O Hf O Hf O O O Hf O O O O O Hf Hf O O O O O O O Hf O O O O O O O Hf Hf Hf Hf O O O O O Hf O O Hf Hf O O Hf Hf O O Hf Hf O Hf Hf O O Al Al Al Al O Ge O O O O O O O O O O O Ge Al O Al", "tags": "000111011101001011000011101100111010001100010100101011000010011110001111122112112121112111222211122221122222211211121122211122222212112112111221111111111111111111111", "positions_angstrom": [[0.65, 7.372, 8.823], [7.923, 1.244, 9.052], [8.606, 9.774, 6.039], [0.481, 10.341, 16.546], [3.27, 9.931, 10.77], [7.562, 7.115, 10.154], [7.054, 9.508, 6.482], [7.307, 5.832, 11.147], [7.988, 2.862, 9.452], [6.159, 4.673, 11.281], [3.577, 5.791, 7.414], [4.072, 7.167, 13.831], [9.646, 9.429, 8.347], [1.666, 3.479, 5.487], [9.065, 7.7, 10.334], [0.365, 2.667, 7.585], [5.976, 4.39, 12.884], [2.047, 5.782, 11.359], [6.63, 6.561, 7.217], [2.725, 1.775, 7.108], [2.504, 6.864, 6.815], [7.392, 6.573, 8.662], [2.721, 2.335, 11.822], [10.431, 3.057, 12.914], [7.855, 2.424, 14.596], [6.426, 0.661, 8.789], [5.58, 0.503, 10.108], [9.255, 2.311, 12.081], [10.016, 9.482, 6.778], [9.395, 3.806, 5.714], [9.173, 2.936, 10.586], [7.912, 2.624, 12.996], [5.42, 9.939, 12.504], [0.58, 0.2, 6.596], [6.528, 8.25, 10.559], [1.262, 1.297, 7.598], [8.175, 3.65, 8.027], [7.003, 2.709, 5.788], [6.678, 3.458, 10.278], [4.678, 5.15, 10.757], [0.353, 3.848, 6.438], [1.536, 0.612, 9.027], [5.041, 6.431, 7.506], [4.162, 1.64, 11.92], [3.737, 4.37, 6.668], [1.454, 6.326, 12.767], [5.783, 1.675, 6.097], [3.136, 2.977, 6.103], [1.585, 1.203, 11.542], [4.432, 2.27, 5.37], [4.303, 8.15, 15.123], [7.929, 3.869, 6.441], [3.102, 4.979, 10.384], [1.754, 10.472, 10.485], [6.676, 9.743, 8.055], [6.801, 7.912, 6.312], [5.627, 1.62, 7.732], [6.175, 0.134, 5.655], [4.917, 0.146, 16.002], [0.434, 5.36, 7.055], [0.163, 8.031, 6.362], [10.226, 8.479, 9.545], [0.646, 9.3, 10.617], [6.236, 2.465, 15.156], [0.016, 7.087, 12.672], [0.928, 6.899, 7.268], [2.892, 5.455, 8.845], [7.207, 5.324, 6.33], [4.616, 0.196, 11.344], [1.108, 3.529, 13.909], [2.696, 3.42, 10.621], [3.91, 9.761, 18.95], [8.557, 1.89, 19.074], [1.508, 0.198, 21.617], [10.252, 8.303, 23.627], [9.945, 6.801, 19.918], [1.343, 6.76, 19.025], [3.256, 1.614, 22.1], [3.135, 7.153, 20.017], [1.988, 1.376, 17.801], [6.757, 0.244, 23.572], [8.509, 8.294, 17.701], [10.254, 6.863, 22.104], [0.673, 5.487, 17.591], [8.009, 8.671, 12.96], [8.114, 5.409, 19.49], [5.004, 7.977, 21.814], [6.745, 1.502, 19.997], [2.179, 9.601, 17.809], [4.033, 5.702, 14.625], [5.005, 9.451, 23.202], [8.516, 5.449, 21.618], [3.255, 0.245, 23.573], [8.502, 7.975, 21.816], [4.306, 6.525, 16.649], [8.259, 5.729, 17.472], [8.443, 0.898, 14.821], [6.751, 8.303, 23.63], [5.004, 2.729, 21.81], [6.756, 5.494, 23.573], [5.005, 4.2, 23.201], [1.814, 2.428, 19.504], [0.956, 8.746, 18.935], [10.258, 5.494, 23.577], [3.255, 5.496, 23.575], [3.256, 8.305, 23.628], [8.516, 0.197, 21.618], [1.507, 5.448, 21.618], [10.257, 0.243, 23.575], [8.876, 10.064, 16.647], [7.428, 1.015, 17.25], [8.505, 2.726, 21.815], [4.777, 6.032, 18.525], [6.592, 4.186, 19.406], [9.066, 10.442, 18.733], [1.504, 7.976, 21.817], [5.436, 8.101, 17.397], [9.684, 4.364, 16.937], [3.253, 6.865, 22.102], [6.752, 6.864, 22.104], [1.505, 9.45, 23.203], [2.65, 7.616, 17.349], [5.03, 1.99, 18.061], [10.378, 1.849, 20.005], [5.01, 0.202, 21.617], [10.257, 3.053, 23.625], [8.505, 9.449, 23.203], [6.753, 3.055, 23.626], [1.508, 2.726, 21.813], [1.507, 4.199, 23.202], [8.253, 8.856, 19.66], [3.257, 3.054, 23.627], [6.926, 7.093, 19.938], [4.738, 4.005, 18.673], [6.754, 1.616, 22.102], [2.736, 4.097, 19.104], [4.72, 4.347, 16.656], [8.508, 4.2, 23.202], [4.944, 7.939, 19.387], [6.382, 9.516, 19.602], [5.769, 4.602, 14.827], [10.256, 1.613, 22.101], [5.006, 5.45, 21.616], [0.885, 2.974, 15.431], [0.732, 1.599, 16.575], [7.8, 7.145, 16.39], [6.325, 8.488, 12.24], [8.838, 10.255, 13.45], [2.496, 2.972, 13.296], [5.838, 1.441, 16.634], [6.33, 6.274, 15.723], [9.336, 0.705, 12.123], [3.507, 1.61, 20.05], [8.365, 3.747, 15.36], [7.322, 8.911, 15.673], [8.989, 6.664, 15.124], [9.86, 9.27, 14.515], [9.744, 2.222, 17.248], [5.338, 7.224, 12.897], [9.249, 3.88, 18.893], [2.575, 7.394, 13.28], [9.37, 7.716, 13.827], [5.597, 9.067, 15.921], [1.207, 5.148, 13.878], [5.119, 0.548, 19.694]]}, "structure_after_r2SCAN": {"cell_angstrom": [10.5, 10.5, 29.0], "elements": "O O O O O Si Si O Si Si Si Si O O O O O O Si O O O Si O Si Si O Si Si O O O O O O Si O O O O Si O O O O Si Si Si O O O Si Si Si O O O O O O O Si O O O Si O O Si Si O O Hf O O O Hf Hf O O O O Hf O O Hf O O Hf O Hf O O O Hf O O O O O Hf Hf O O O O O O O Hf O O O O O O O Hf Hf Hf Hf O O O O O Hf O O Hf Hf O O Hf Hf O O Hf Hf O Hf Hf O O Al Al Al Al O Ge O O O O O O O O O O O Ge Al O Al", "tags": "000111011101001011000011101100111010001100010100101011000010011110001111122112112121112111222211122221122222211211121122211122222212112112111221111111111111111111111", "positions_angstrom": [[0.65, 7.372, 8.823], [7.923, 1.244, 9.052], [8.606, 9.774, 6.039], [0.39, 10.481, 16.42], [3.268, 9.969, 10.784], [7.558, 7.141, 10.139], [7.054, 9.508, 6.482], [7.298, 5.866, 11.137], [7.987, 2.868, 9.435], [6.157, 4.698, 11.245], [3.577, 5.791, 7.414], [4.016, 7.257, 13.709], [9.646, 9.429, 8.347], [1.666, 3.479, 5.487], [9.058, 7.721, 10.323], [0.365, 2.667, 7.585], [5.953, 4.423, 12.84], [2.056, 5.838, 11.319], [6.63, 6.561, 7.217], [2.725, 1.775, 7.108], [2.504, 6.864, 6.815], [7.392, 6.573, 8.662], [2.697, 2.367, 11.831], [10.408, 3.149, 12.849], [7.769, 2.517, 14.48], [6.426, 0.661, 8.789], [5.573, 0.547, 10.108], [9.256, 2.372, 12.018], [10.016, 9.482, 6.778], [9.395, 3.806, 5.714], [9.201, 2.978, 10.521], [7.893, 2.704, 12.886], [5.435, 9.995, 12.491], [0.58, 0.2, 6.596], [6.522, 8.284, 10.504], [1.262, 1.297, 7.598], [8.175, 3.65, 8.027], [7.003, 2.709, 5.788], [6.685, 3.477, 10.26], [4.679, 5.166, 10.72], [0.353, 3.848, 6.438], [1.536, 0.612, 9.027], [5.041, 6.431, 7.506], [4.143, 1.683, 11.934], [3.737, 4.37, 6.668], [1.42, 6.415, 12.687], [5.783, 1.675, 6.097], [3.136, 2.977, 6.103], [1.568, 1.23, 11.543], [4.432, 2.27, 5.37], [4.249, 8.247, 14.986], [7.929, 3.869, 6.441], [3.102, 5.0, 10.377], [1.748, 10.493, 10.493], [6.676, 9.743, 8.055], [6.801, 7.912, 6.312], [5.627, 1.62, 7.732], [6.175, 0.134, 5.655], [4.836, 0.247, 15.854], [0.434, 5.36, 7.055], [0.163, 8.031, 6.362], [10.231, 8.486, 9.544], [0.655, 9.306, 10.614], [6.148, 2.55, 15.021], [-0.02, 7.157, 12.58], [0.928, 6.899, 7.268], [2.892, 5.455, 8.845], [7.207, 5.324, 6.33], [4.608, 0.249, 11.345], [1.066, 3.639, 13.85], [2.673, 3.453, 10.636], [3.811, 9.913, 18.812], [8.446, 2.022, 18.944], [1.384, 0.388, 21.472], [10.129, 8.493, 23.482], [9.813, 7.009, 19.774], [1.234, 6.923, 18.886], [3.132, 1.805, 21.955], [3.019, 7.327, 19.876], [1.9, 1.511, 17.678], [6.633, 0.435, 23.427], [8.417, 8.408, 17.567], [10.13, 7.053, 21.958], [0.554, 5.643, 17.468], [7.988, 8.728, 12.87], [7.991, 5.539, 19.354], [4.88, 8.168, 21.668], [6.618, 1.659, 19.853], [2.088, 9.738, 17.643], [3.968, 5.801, 14.509], [4.881, 9.641, 23.057], [8.392, 5.64, 21.473], [3.131, 0.436, 23.428], [8.378, 8.166, 21.671], [4.206, 6.64, 16.527], [8.167, 5.853, 17.35], [8.364, 0.99, 14.714], [6.627, 8.494, 23.485], [4.881, 2.919, 21.665], [6.632, 5.684, 23.427], [4.881, 4.391, 23.056], [1.691, 2.572, 19.36], [0.868, 8.904, 18.781], [10.134, 5.684, 23.432], [3.131, 5.686, 23.43], [3.132, 8.496, 23.483], [8.392, 0.388, 21.473], [1.383, 5.638, 21.473], [10.133, 0.434, 23.43], [8.789, 10.18, 16.533], [7.333, 1.132, 17.12], [8.382, 2.917, 21.67], [4.659, 6.155, 18.403], [6.476, 4.322, 19.263], [8.962, 10.568, 18.606], [1.38, 8.166, 21.672], [5.324, 8.235, 17.266], [9.594, 4.492, 16.815], [3.13, 7.056, 21.957], [6.629, 7.055, 21.958], [1.382, 9.641, 23.058], [2.551, 7.746, 17.209], [4.927, 2.128, 17.9], [10.26, 1.985, 19.872], [4.886, 0.392, 21.472], [10.133, 3.244, 23.48], [8.382, 9.64, 23.057], [6.63, 3.245, 23.481], [1.384, 2.916, 21.668], [1.384, 4.39, 23.057], [8.164, 8.982, 19.519], [3.134, 3.244, 23.482], [6.813, 7.234, 19.795], [4.614, 4.125, 18.557], [6.63, 1.807, 21.957], [2.597, 4.25, 18.958], [4.623, 4.465, 16.544], [8.385, 4.39, 23.057], [4.838, 8.083, 19.241], [6.286, 9.656, 19.474], [5.712, 4.705, 14.763], [10.133, 1.803, 21.956], [4.882, 5.641, 21.471], [0.775, 3.143, 15.376], [0.633, 1.732, 16.469], [7.727, 7.256, 16.259], [6.307, 8.537, 12.176], [8.791, 10.319, 13.375], [2.453, 3.019, 13.298], [5.743, 1.544, 16.498], [6.251, 6.394, 15.631], [9.33, 0.768, 12.068], [3.406, 1.796, 19.9], [8.236, 3.847, 15.263], [7.244, 9.02, 15.543], [8.922, 6.74, 15.015], [9.815, 9.341, 14.437], [9.649, 2.344, 17.142], [5.281, 7.28, 12.776], [9.136, 4.011, 18.772], [2.513, 7.506, 13.192], [9.342, 7.79, 13.734], [5.52, 9.174, 15.78], [1.176, 5.249, 13.808], [5.016, 0.689, 19.556]]}, "run_times": ["melt and quench of 2 cells with the learned potential PET-MAD, 64 runs (165 atoms): 2,256 to 6,742 s each on 4 vCPUs (AMD EPYC, Intel Xeon).", "r²SCAN relaxation, 128 runs (165 atoms): 96 to 715 s each on 16 vCPUs (AMD EPYC, Intel Xeon).", "HSE06 single point, 4 runs (165 atoms): 383 to 537 s each on 16 vCPUs (AMD EPYC)."]}